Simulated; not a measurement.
{"material": "amorphous SiO₂/largely crystalline HfO₂ with an oxide layer of 50% Ca and 50% Mg, at 10.9×10¹⁴ cations/cm²", "family": "thinner and thicker dipole layers between amorphous silica and largely crystalline hafnia", "design": {"dopant": "Ca", "codopant": "Mg", "share": 50, "cations": 12}, "added_cations_1e14_per_cm2": {"Ca": 5.44, "Mg": 5.44}, "method": "Learned potentials made this structure. NEP89 quenched the two films, and PET-MAD relaxed them, and then, with every mass set to 25 u, melted the middle of the stack at 5000 K, held it at 3200 K for 4.5 ps, cooled it to 1400 K in 9 ps and then to 100 K, and relaxed it. r²SCAN at 500 eV (PAW, Γ point, dipole correction) then relaxed it for up to 12 steps, towards 0.12 eV/Å. Atoms tagged 0 stayed where the potentials put them, and those tagged 2 moved as one body. The undoped stacks' and crystalline oxides' values were calculated beforehand in the DFT code, with the same PAW files. A threshold shift is the vacuum step of a blank, which is the same stack with a layer of HfO₂, less this stack's. The blank's layer has as many cations as this one. What HSE06 adds to the blank is taken from a blank with eight. No cell was tested for whether bonds still join the silica to the hafnia.", "check_against_measurements": "At this dose the method failed its check. With La, Al and Y, mean shifts from the blank were 0.37 V off, where predicting no shift gives 0.29, though the three came out in the measured order. From the stack with no layer, which wasn't the check's zero, they were 0.20 V off. The measured values were interpolated or scaled from other doses, and the other elements and quantities are unchecked at this one. No measured shift was compared for Ca. Measured with Mg alone, in other stacks: −0.2 V (Ritzenthaler et al., ICICDT 2015) and −0.5 V (Sato et al., VLSI Symposium 2008), both at unknown doses.", "limits": "There is no silicon channel, gate metal or fixed charge, and the layer was put at the interface by hand. The potentials have no explicit long-range electrostatics. PET-MAD's energies favour large dipoles more than r²SCAN's do, so it probably exaggerates differences between layers. The slab's free faces can set its gap. The melt's height is fixed by an assumed volume for each oxide, which the added thickness mostly repeats.", "note": "This is one small glass. Its step scatters from glass to glass by 0.6 to 1.2 V, depending on the layer, so only the mean of many is a prediction. A state's shares are as the DFT code divides it among the atoms, and another division would give other shares.", "zero_of_the_shifts": "The blank only adds HfO₂ to HfO₂, which should shift nothing, yet its vacuum step lies 0.41 ± 0.05 V from that of the stack with no layer, for an unknown cause. So the zero of these shifts is unsure by about that much, and those from the blank were mostly more negative than the measured ones.", "threshold_shift_of_all_cells_V": {"mean": -1.0, "standard_error": 0.08, "cells": 127, "mean_from_the_stack_with_no_layer": -0.579}, "r2SCAN": {"vacuum_step_hafnia_less_silica_eV": -1.379, "slab_gap_eV": 3.221, "highest_filled_state_shares": {"O": 0.92, "Si": 0.0, "Hf": 0.0, "Mg": 0.02, "Ca": 0.05}, "lowest_empty_state_shares": {"O": 0.42, "Si": 0.0, "Hf": 0.58, "Mg": 0.0, "Ca": 0.0}, "threshold_shift_V": -0.338, "largest_force_left_eV_per_angstrom": 0.102, "dopants": {"Ca": {"effective_coordination_number": 4.59, "oxygen_bond_angstrom": 2.323, "share_of_its_oxygens_on_Si": 0.5, "share_of_its_oxygens_on_Hf": 0.5}, "Mg": {"effective_coordination_number": 4.19, "oxygen_bond_angstrom": 2.018, "share_of_its_oxygens_on_Si": 0.41, "share_of_its_oxygens_on_Hf": 0.64}}, "Si_O_Si_bridges": 41, "oxygens_on_one_Si": 14, "O_O_bonds": 0}, "structure_from_the_learned_potentials": {"cell_angstrom": [10.5, 10.5, 29.0], "elements": "O O Si O O O O O O Si Si Si Si O O Si O Si O O O Si Si O O Si O O Si O O O O Si O Si Si O O Si O O O O O O O O Si O O O Si O O O O Si Si Si Si O Si Si O O O O O Si O O Hf O O Hf O Hf Hf O O O Hf Hf O O Hf O Hf O Hf O O O Hf O Hf O O O O O Hf O O O O O O O O O O O O O O O O Hf O O Hf Hf O O O Hf O O Hf Hf O O O Hf O O Hf Hf O Hf Hf Hf Mg Mg O O O Ca O O Ca O O Ca O Mg Ca Mg O Ca Mg O Mg Ca O O", "tags": "110010010100100011101110111010101001111001101001011001010110000100111010212121212121211122222212111112212222111211112111111211222211222212212122111111111111111111111111", "positions_angstrom": [[0.644, 4.438, 16.522], [4.465, 8.52, 9.898], [0.344, 5.976, 6.109], [9.718, 9.804, 5.298], [4.908, 2.275, 10.28], [4.152, 6.838, 7.796], [7.251, 0.693, 5.182], [8.221, 0.789, 14.122], [0.529, 8.757, 7.417], [10.083, 2.317, 11.135], [0.458, 9.596, 8.789], [3.5, 6.407, 6.369], [2.68, 3.8, 12.918], [6.832, 5.11, 6.659], [0.654, 3.058, 7.841], [5.507, 4.121, 6.528], [7.032, 10.335, 9.639], [8.449, 10.193, 10.445], [7.804, 5.304, 9.093], [6.113, 8.684, 7.802], [2.963, 2.04, 8.565], [4.078, 3.131, 9.142], [8.34, 5.001, 10.602], [4.323, 5.068, 5.912], [0.676, 9.67, 15.04], [1.559, 8.379, 11.388], [1.352, 4.112, 12.152], [5.189, 3.599, 8.036], [1.369, 1.999, 8.805], [5.562, 2.706, 5.656], [9.163, 6.299, 11.006], [8.28, 10.356, 7.385], [6.242, 4.532, 14.228], [6.818, 10.139, 8.069], [4.544, 0.043, 5.266], [4.758, 1.793, 11.793], [6.846, 3.728, 12.984], [6.048, 2.336, 12.666], [9.521, 9.355, 9.554], [5.759, 1.071, 5.819], [3.595, 9.379, 7.416], [3.81, 4.962, 12.912], [9.392, 3.754, 10.793], [9.48, 6.137, 7.039], [4.954, 0.145, 11.835], [8.721, 3.647, 7.39], [3.735, 7.748, 5.407], [1.494, 9.118, 9.917], [0.486, 8.895, 5.782], [1.706, 6.336, 14.811], [5.278, 8.115, 12.471], [1.92, 6.02, 6.587], [4.563, 8.34, 8.22], [8.363, 3.366, 13.614], [1.916, 9.595, 5.338], [3.366, 4.383, 9.755], [0.292, 7.362, 5.213], [4.439, 9.092, 11.507], [9.227, 2.004, 13.925], [8.717, 0.44, 5.914], [3.476, 9.358, 5.788], [0.119, 4.393, 5.631], [10.071, 3.192, 6.625], [1.892, 4.884, 15.54], [9.642, 1.796, 5.912], [0.574, 0.648, 8.413], [1.792, 6.812, 11.167], [0.364, 8.523, 12.473], [7.08, 4.62, 11.621], [8.234, 5.179, 7.526], [0.983, 2.184, 10.361], [5.866, 0.78, 7.415], [6.688, 5.951, 22.291], [6.705, 6.439, 20.212], [4.94, 7.064, 22.0], [7.966, 8.062, 16.525], [6.687, 4.578, 23.763], [4.932, 2.847, 19.507], [1.441, 3.287, 23.391], [9.821, 6.858, 16.288], [3.19, 4.578, 23.762], [5.026, 6.695, 18.28], [8.44, 8.537, 23.387], [10.374, 10.46, 18.6], [1.442, 9.792, 21.804], [8.386, 6.89, 18.311], [6.689, 5.388, 18.175], [3.037, 3.859, 19.369], [3.188, 5.951, 22.289], [3.189, 9.828, 23.763], [10.189, 0.704, 22.287], [10.189, 4.58, 23.764], [3.19, 2.137, 23.818], [6.69, 7.387, 23.816], [1.361, 7.743, 19.743], [1.441, 4.542, 21.807], [10.107, 5.605, 18.025], [2.21, 3.589, 14.532], [4.666, 9.521, 18.778], [5.091, 1.587, 17.978], [3.341, 5.024, 16.261], [8.438, 4.542, 21.808], [8.44, 3.287, 23.391], [10.212, 3.707, 19.18], [10.19, 2.139, 23.815], [3.188, 7.387, 23.814], [4.94, 1.816, 22.001], [10.19, 7.39, 23.815], [1.09, 1.614, 18.1], [10.135, 1.916, 15.305], [6.725, 1.224, 20.125], [8.438, 9.792, 21.803], [10.059, 8.947, 19.923], [10.204, 1.235, 20.274], [8.544, 8.54, 14.663], [1.582, 9.339, 18.557], [8.439, 7.066, 22.0], [5.138, 4.138, 17.913], [6.657, 9.604, 16.608], [6.341, 0.021, 18.351], [1.49, 6.401, 18.288], [8.471, 4.445, 17.309], [8.45, 2.536, 19.816], [6.689, 0.701, 22.291], [3.174, 1.42, 20.133], [3.214, 7.089, 20.255], [10.189, 9.83, 23.757], [1.44, 8.537, 23.387], [4.939, 9.789, 21.806], [1.441, 1.819, 22.0], [8.453, 7.818, 20.079], [1.526, 2.623, 19.837], [4.94, 4.54, 21.805], [6.69, 2.137, 23.817], [6.69, 9.828, 23.762], [4.94, 8.535, 23.389], [10.157, 6.395, 20.138], [8.439, 1.818, 21.999], [3.189, 0.701, 22.291], [0.23, 7.714, 14.63], [1.439, 7.067, 21.999], [5.07, 7.868, 19.822], [10.188, 5.952, 22.291], [4.94, 3.286, 23.389], [3.4, 5.474, 18.19], [1.553, 0.951, 14.877], [9.718, 6.358, 13.527], [2.897, 9.095, 12.002], [8.666, 1.49, 18.157], [3.864, 6.051, 10.91], [3.413, 2.325, 12.55], [10.311, 1.927, 12.714], [6.734, 9.809, 13.478], [6.879, 3.766, 19.6], [8.999, 1.204, 10.657], [8.446, 5.226, 15.086], [3.199, 1.127, 15.777], [10.032, 2.792, 17.142], [4.744, 6.155, 14.568], [0.353, 5.677, 11.917], [9.279, 9.547, 17.24], [3.097, 0.318, 17.803], [9.363, 10.322, 15.398], [6.966, 8.974, 19.537], [9.033, 7.78, 12.239], [4.39, 2.893, 15.944], [6.782, 6.434, 16.236], [8.083, 9.385, 11.776]]}, "structure_after_r2SCAN": {"cell_angstrom": [10.5, 10.5, 29.0], "elements": "O O Si O O O O O O Si Si Si Si O O Si O Si O O O Si Si O O Si O O Si O O O O Si O Si Si O O Si O O O O O O O O Si O O O Si O O O O Si Si Si Si O Si Si O O O O O Si O O Hf O O Hf O Hf Hf O O O Hf Hf O O Hf O Hf O Hf O O O Hf O Hf O O O O O Hf O O O O O O O O O O O O O O O O Hf O O Hf Hf O O O Hf O O Hf Hf O O O Hf O O Hf Hf O Hf Hf Hf Mg Mg O O O Ca O O Ca O O Ca O Mg Ca Mg O Ca Mg O Mg Ca O O", "tags": "110010010100100011101110111010101001111001101001011001010110000100111010212121212121211122222212111112212222111211112111111211222211222212212122111111111111111111111111", "positions_angstrom": [[1.133, 4.824, 16.276], [4.556, 8.505, 9.893], [0.344, 5.976, 6.109], [9.718, 9.804, 5.298], [4.969, 2.252, 10.203], [4.152, 6.838, 7.796], [7.251, 0.693, 5.182], [8.482, 1.081, 14.186], [0.529, 8.757, 7.417], [10.128, 2.391, 10.967], [0.458, 9.596, 8.789], [3.5, 6.407, 6.369], [2.925, 3.932, 12.697], [6.832, 5.11, 6.659], [0.654, 3.058, 7.841], [5.507, 4.121, 6.528], [7.058, 10.317, 9.638], [8.492, 10.268, 10.426], [7.825, 5.395, 9.078], [6.113, 8.684, 7.802], [3.009, 1.922, 8.45], [4.066, 3.037, 9.076], [8.445, 5.116, 10.558], [4.323, 5.068, 5.912], [1.191, 9.984, 14.764], [1.764, 8.49, 11.26], [1.506, 4.214, 12.098], [5.189, 3.599, 8.036], [1.418, 1.978, 8.741], [5.562, 2.706, 5.656], [9.281, 6.4, 10.974], [8.28, 10.356, 7.385], [6.337, 4.619, 14.182], [6.818, 10.139, 8.069], [4.544, 0.043, 5.266], [4.918, 1.839, 11.742], [6.983, 3.862, 12.932], [6.22, 2.449, 12.572], [9.565, 9.349, 9.601], [5.759, 1.071, 5.819], [3.595, 9.379, 7.416], [4.103, 5.018, 12.452], [9.472, 3.844, 10.643], [9.48, 6.137, 7.039], [5.145, 0.203, 11.835], [8.721, 3.647, 7.39], [3.735, 7.748, 5.407], [1.634, 9.183, 9.795], [0.486, 8.895, 5.782], [2.21, 6.639, 14.461], [5.44, 8.182, 12.488], [1.92, 6.02, 6.587], [4.563, 8.34, 8.22], [8.542, 3.593, 13.518], [1.916, 9.595, 5.338], [3.233, 4.236, 9.642], [0.292, 7.362, 5.213], [4.625, 9.148, 11.502], [9.47, 2.269, 13.828], [8.717, 0.44, 5.914], [3.476, 9.358, 5.788], [0.119, 4.393, 5.631], [10.071, 3.192, 6.625], [2.372, 5.231, 15.288], [9.642, 1.796, 5.912], [0.574, 0.648, 8.413], [1.975, 6.919, 11.059], [0.557, 8.723, 12.299], [7.196, 4.769, 11.587], [8.234, 5.179, 7.526], [1.072, 2.227, 10.291], [5.866, 0.78, 7.415], [7.293, 6.525, 22.001], [7.297, 6.953, 19.944], [5.544, 7.639, 21.71], [8.498, 8.392, 16.304], [7.291, 5.152, 23.474], [5.512, 3.246, 19.225], [2.045, 3.862, 23.102], [10.366, 7.22, 16.08], [3.794, 5.153, 23.472], [5.601, 7.149, 18.02], [9.044, 9.112, 23.097], [10.948, 10.887, 18.335], [2.046, 10.367, 21.515], [8.961, 7.271, 18.076], [7.237, 5.807, 17.96], [3.614, 4.295, 19.079], [3.792, 6.525, 21.999], [3.793, 10.402, 23.473], [10.794, 1.279, 21.997], [10.794, 5.155, 23.474], [3.794, 2.712, 23.528], [7.294, 7.962, 23.526], [1.96, 8.187, 19.423], [2.045, 5.116, 21.518], [10.678, 6.01, 17.8], [2.668, 3.89, 14.36], [5.288, 9.996, 18.476], [5.7, 2.024, 17.658], [3.819, 5.415, 15.987], [9.042, 5.117, 21.519], [9.044, 3.861, 23.101], [10.838, 4.143, 18.948], [10.794, 2.713, 23.526], [3.793, 7.961, 23.524], [5.544, 2.39, 21.711], [10.794, 7.964, 23.525], [1.676, 2.031, 17.805], [10.549, 2.256, 15.07], [7.313, 1.687, 19.82], [9.042, 10.366, 21.513], [10.69, 9.419, 19.702], [10.787, 1.7, 19.977], [9.077, 8.847, 14.455], [2.148, 9.76, 18.216], [9.043, 7.641, 21.71], [5.695, 4.574, 17.652], [7.167, 9.943, 16.271], [6.971, 0.472, 17.996], [2.079, 6.809, 18.009], [9.025, 4.78, 17.18], [9.024, 3.013, 19.492], [7.293, 1.276, 22.001], [3.79, 1.87, 19.85], [3.811, 7.609, 19.971], [10.793, 10.405, 23.467], [2.045, 9.112, 23.098], [5.543, 10.363, 21.516], [2.045, 2.393, 21.71], [9.064, 8.303, 19.769], [2.118, 3.064, 19.529], [5.545, 5.114, 21.516], [7.294, 2.712, 23.527], [7.294, 10.403, 23.472], [5.544, 9.109, 23.1], [10.758, 6.876, 19.853], [9.043, 2.392, 21.71], [3.793, 1.276, 22.002], [0.69, 8.019, 14.377], [2.043, 7.642, 21.709], [5.673, 8.358, 19.521], [10.793, 6.527, 22.002], [5.545, 3.86, 23.099], [3.995, 5.897, 17.88], [2.149, 1.232, 14.531], [10.091, 6.561, 13.427], [3.069, 9.21, 11.93], [9.238, 1.899, 17.876], [3.914, 6.028, 10.459], [3.542, 2.367, 12.458], [10.381, 2.037, 12.526], [6.993, 10.08, 13.631], [7.416, 4.219, 19.398], [9.03, 1.296, 10.478], [8.888, 5.456, 14.94], [3.791, 1.444, 15.443], [10.614, 3.162, 16.862], [4.911, 6.436, 14.001], [0.537, 5.788, 11.808], [9.775, 9.92, 17.062], [3.689, 0.721, 17.484], [9.896, 10.632, 15.193], [7.591, 9.449, 19.194], [9.227, 7.95, 12.197], [4.925, 3.32, 15.681], [7.381, 6.742, 16.03], [8.193, 9.551, 11.818]]}, "run_times": ["melt and quench of 2 cells with the learned potential PET-MAD, 64 runs (168 atoms): 3,122 to 6,261 s each on 4 vCPUs (AMD EPYC, Intel Xeon).", "r²SCAN relaxation, 127 runs (168 atoms): 114 to 1,164 s each on 16 vCPUs (AMD EPYC, Intel Xeon).", "HSE06 single point, 4 runs (168 atoms): 612 to 856 s each on 16 vCPUs (AMD EPYC, Intel Xeon)."]}